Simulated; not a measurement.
{"material": "amorphous Hf₅₀Si₅₀ oxynitride with 50% N", "nominal_atomic_percent": {"Hf": 19.23, "N": 30.77, "O": 30.77, "Si": 19.23}, "how_its_cells_were_made": "The learned potential PET-MAD-S 1.6 cooled 6 melts of about 104 atoms (starting temperature 4100 to 4500 K) at 91 to 99 K/ps, with its pressure corrected to DFT's, to 45% of their starting temperature, and then to 300 K in a few ps. VASP, in r²SCAN+rVV10 without spin, then relaxed each glass's atoms and volume at 0 K. Springs kept the hot anions from pairing. So fast a quench leaves more disorder than a real glass has, and the composition may really crystallise or unmix.", "cells": 6, "density": {"method": "The volume that VASP's r²SCAN+rVV10 gave after the learned potential's quench.", "known_error": "It was 4% from the measured density (root mean square) in 45 oxide glasses and dense films.", "g_per_cm3": 6.68}, "thermal_conductivity": {"method": "Calculated by the harmonic theory of Allen and Feldman, in r²SCAN+rVV10 without spin, by our plane-wave PAW DFT code. That relaxed each cell's atoms again at its volume, to 0.003 eV/Å, and found its force constants by perturbation theory, at 500 eV and Γ. They were interpolated to 4×4×4 wavevectors, with the long-ranged forces of the Born charges. A mode's diffusivity sums its couplings to the others by the heat flux, and we gave that sum's delta function a Gaussian's standard deviation of 1.4 meV, which is four spacings of the lower half of the modes. The modes have Bose–Einstein statistics, and the structure is frozen at every temperature. Anharmonicity, the long free paths of sound waves, any electrons' heat and a film's interfaces are left out.", "known_error": "It usually reads low, and it failed its check on films. For about 55 bulk oxide glasses at room temperature, it gave a median 0.8 of the measured value, and 0.65 to 1.1 for eight in ten. About a quarter of those were measured as diffusivities, which we multiplied by our own heat capacities. For 19 oxide and nitride films the median was 0.8 too, but that range was 0.5 to 1.6, and it predicted the changes between one laboratory's films no better than assuming none. In–Zn and In–Ga–Zn oxides read 0.45 to 0.75, and no oxide of Hf or Zr could be checked. Other temperatures are nearly unchecked, and the cold values can be much lower still, as Si₃N₄'s was at 100 K.", "numerical_tests": "In tests on three to fourteen oxide cells each, other k-points, a higher cutoff or HSE06 moved the value at 300 K by under 2%. Twice the atoms moved Al₂O₃'s by 2%, and SiO₂'s by −1 ± 8%. VASP's force constants, with our own sum, agreed within 3% in two cells.", "cautions": ["Some of these results are doubtful; see the notes after them."], "at_300_k_w_per_m_k": 0.692, "its_standard_error_over_the_cells": 0.01, "by_cell_at_300_k_w_per_m_k": {"1": 0.69, "2": 0.676, "3": 0.714, "4": 0.739, "5": 0.663, "6": 0.668}, "thermal_diffusivity_at_300_k_mm2_per_s": 0.309, "by_temperature_w_per_m_k": {"100 K": 0.308, "150 K": 0.439, "200 K": 0.545, "250 K": 0.628, "300 K": 0.692, "400 K": 0.779, "500 K": 0.832, "600 K": 0.866}, "notes_on_the_results": {"cautions": ["In cell 6, some interpolated modes away from Γ are imaginary, and are left out."]}}, "minimum_thermal_conductivity": {"method": "Cahill and Pohl's formula, for comparison, with the speeds of sound from Voigt's averages of VASP's r²SCAN+rVV10 elastic constants. For those a learned potential proposed how the ions follow a strain.", "known_error": "For about 75 oxides and nitrides, the value at 300 K was a median 1.0 times the measured one, and 0.7 to 1.6 for eight in ten. Such cells' Young's moduli average about a fifth under the measured ones, so the speeds are probably a tenth low.", "longitudinal_and_transverse_speeds_km_per_s": [5.57, 2.99], "at_300_k_w_per_m_k": 1.1, "at_high_temperature_w_per_m_k": 1.2}, "thermodynamics": {"method": "Our harmonic sums over the same r²SCAN+rVV10 modes of our DFT code, at constant volume.", "known_error": "They weren't checked against measurements. They leave out anharmonicity, expansion, the glass transition and the configurational entropy.", "heat_capacity_j_per_g_k": {"100 K": 0.126, "150 K": 0.193, "200 K": 0.25, "250 K": 0.297, "300 K": 0.335, "400 K": 0.389, "500 K": 0.424, "600 K": 0.446}, "vibrational_entropy_at_300_k_j_per_k_and_mole_of_atoms": 16.2, "zero_point_energy_mev_per_atom": 88.1}, "vibrations": {"method": "Our sums over the same harmonic r²SCAN+rVV10 modes and Allen–Feldman diffusivities of our DFT code, with the cells pooled. A participation ratio is 1 where all atoms share a mode's energy equally.", "known_error": "They weren't checked against measurements. In four cells of various glasses, VASP's wavenumbers agreed within about 5 cm⁻¹ (root mean square). So small a cell describes the lowest band poorly, and overstates a localised mode's participation ratio.", "columns": ["per cent of the modes", "their mean diffusivity in mm²/s", "per cent of the conductivity at 300 K", "their mean participation ratio at Γ", "per cent of the infrared intensity at Γ, by the Born charges of every cell"], "by_wavenumber_per_cm": {"0 to 100": [7.3, 0.537, 19.1, 0.15, 0.6], "100 to 200": [14.7, 0.312, 21.7, 0.23, 3.0], "200 to 300": [11.9, 0.281, 14.6, 0.35, 6.3], "300 to 400": [12.2, 0.299, 14.2, 0.37, 8.1], "400 to 500": [11.8, 0.29, 11.6, 0.35, 12.3], "500 to 600": [10.5, 0.277, 8.3, 0.32, 13.8], "600 to 700": [7.3, 0.236, 4.1, 0.24, 9.9], "700 to 800": [6.3, 0.199, 2.3, 0.2, 12.0], "800 to 900": [6.8, 0.208, 2.0, 0.17, 12.9], "900 to 1000": [6.1, 0.193, 1.3, 0.15, 11.6], "1000 to 1100": [3.8, 0.174, 0.6, 0.09, 6.9], "1100 to 1200": [0.9, 0.09, 0.1, 0.03, 2.1], "1200 to 1300": [0.2, 0.043, 0.0, 0.02, 0.7]}}, "dielectric_response": {"method": "Perturbation theory in r²SCAN+rVV10 by our DFT code, on a shifted 2×2×2 mesh, with the ions' part from the harmonic modes at Γ. One soft mode can dominate that part in a cell, so these are medians over every cell.", "known_error": "These weren't themselves checked against measurements. In 356 oxide cells both constants were a median 2% above those of a method in VASP, whose static constant erred by about 25% against measured oxides. That one was 1.6 to 1.8 times too high for five of nine films with much La or Zr, and only 0.4 to 0.6 of the four highest measured constants, those of Nb₂O₅, SrTa₂O₆, LaLuO₃ and a bismuth borate.", "electronic_dielectric_constant": 4.55, "static_dielectric_constant": 15.2, "mean_born_charges_e": {"Hf": 4.64, "N": -2.75, "O": -2.31, "Si": 3.43}}, "run_times": ["r²SCAN+rVV10 relaxation, perturbation theory with a field and Allen–Feldman sums in our DFT code, 6 runs (104 atoms): 663 to 764 s each on 16 vCPUs (AMD EPYC)."]}